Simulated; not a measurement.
{"formula": "Rb3Ge2Cl7", "space_group": "I4/mmm", "property": "electric field gradients and quadrupole couplings", "method": {"name": "r²SCAN+rVV10", "program": "dft", "known_error": "In our tests on 74 crystals, 83 quadrupole couplings of various elements lay typically 10% from the measured ones, and within 25% four times in five, though small ones can be far off."}, "notes": ["The gradients are for atoms at rest. Vzz is the tensor's principal value of largest size. A coupling is the size of eQVzz/h, for the isotope's tabulated quadrupole moment Q (Stone, IAEA, INDC(NDS)-0833, 2021). A site's number counts its element's sites in the structure's order.", "The remaining notes are on the crystal's structure and ground state.", "The gap of a halide in r²SCAN+rVV10 is typically 25 to 35% too narrow, by our tests."], "values": {"sites": {"Rb1": {"Vzz_1e21_V_per_m2": 0.78, "asymmetry": 0.0, "isotope": "87Rb", "quadrupole_coupling_size_MHz": 2.53, "highest_NQR_line_MHz": 1.27}, "Rb2": {"Vzz_1e21_V_per_m2": -1.78, "asymmetry": 0.0, "isotope": "87Rb", "quadrupole_coupling_size_MHz": 5.74, "highest_NQR_line_MHz": 2.87}, "Ge": {"Vzz_1e21_V_per_m2": -0.064, "asymmetry": 0.0, "isotope": "73Ge", "quadrupole_coupling_size_MHz": 0.303, "highest_NQR_line_MHz": 0.051}, "Cl1": {"Vzz_1e21_V_per_m2": 10.9, "asymmetry": 0.0, "Vzz_axis": "along c (towards a neighbouring Ge)", "isotope": "35Cl", "quadrupole_coupling_size_MHz": 21.6, "highest_NQR_line_MHz": 10.8}, "Cl2": {"Vzz_1e21_V_per_m2": 7.16, "asymmetry": 0.0, "Vzz_axis": "along c (towards a neighbouring Ge)", "isotope": "35Cl", "quadrupole_coupling_size_MHz": 14.2, "highest_NQR_line_MHz": 7.08}, "Cl3": {"Vzz_1e21_V_per_m2": 12.4, "asymmetry": 0.07, "Vzz_axis": "at right angles to c (towards a neighbouring Ge)", "isotope": "35Cl", "quadrupole_coupling_size_MHz": 24.4, "highest_NQR_line_MHz": 12.2}}}, "structure": {"cell": {"a": 5.173, "c": 26.547}, "sites": [["Rb", "2a", 0, 0, 0], ["Rb", "4e", 0, 0, 0.1809], ["Ge", "4e", 0, 0, 0.3999], ["Cl", "2b", 0, 0, 0.5], ["Cl", "4e", 0, 0, 0.3023], ["Cl", "8g", 0, 0.5, 0.0971]], "relaxed_in": "r²SCAN+rVV10", "starting_structure": "a calculated one from the Alexandria database"}, "ground_state": {"method": "r²SCAN+rVV10", "program": "dft", "energy_above_hull_meV_per_atom": 38, "magnetic_order": "none"}, "notes_on_the_results": {"notes": ["By Löwdin's projections, Cl1's p orbital along the axis of Vzz holds 1.66 electrons, and the two across it 1.94 each on average; Cl2's p orbital along the axis of Vzz holds 1.75 electrons, and the two across it 1.94 each on average; Cl3's p orbital along the axis of Vzz holds 1.63 electrons, and the two across it 1.93 each on average. These counts move charge from anions to cations, so they compare only between sites with like neighbours, and to about 0.03 electron. In our tests such counts followed large changes of a gradient, but not always those of about 10%."]}, "run_times": {"this_property": ["r²SCAN+rVV10 single point with electric field gradients (12 atoms, 100 k-points): 22 s on 4 vCPUs (Intel Xeon).", "r²SCAN+rVV10 single point (12 atoms, 100 k-points): 47 s on 4 vCPUs (Intel Xeon).", "Together these used 4.6 vCPU-minutes."]}}